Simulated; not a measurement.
{"formula": "NiMnF6", "space_group": "R-3", "property": "relaxed structure and formation energy", "method": {"name": "r²SCAN+U (U = 2.4 eV on Ni and 1.7 eV on Mn)", "program": "dft", "known_error": "On oxides and halides with a U in our tests, it missed measured formation enthalpies by 0.03 eV per atom and volumes by 1% on average. Its competing phases and elements may have used any of our builds. Put on one zero, their energies agreed within 0.13 meV per atom in nine of ten, but about one magnetic run in fifty ended in another state."}, "notes": ["A learned potential took the relaxation's first steps, and DFT finished it. No distortion of lower symmetry was looked for, except any that an order of spins or orbitals brings, so the crystal may be unstable against one.", "The hull is built from a list of measured and predicted phases of these elements, in the same method. Most of those were relaxed by a learned potential and then loosely by DFT, which in a few left the potential's cell as it was.", "The energies of the metals with a U, and of O₂, F₂ and Cl₂, each have a shift that is fitted to measured formation enthalpies.", "In our tests on fluorides of Cr and Co, the method favoured the metal's higher valence by about 0.2 eV per metal atom, which bears on the energy above the hull.", "The formation energy is relative to Ni's fitted energy, Mn's fitted energy and F₂'s fitted energy.", "Our list of phases has no other structure of this formula, so none was compared.", "In our tests on five chlorides and bromides, the gap in r²SCAN with a U was up to 1.5 eV too narrow. We have tested no fluoride, whose gap may be several eV too narrow.", "r²SCAN+U can choose the wrong magnetic order, or give one to a crystal that really has none."], "values": {"formation_energy_eV_per_atom": -2.462, "energy_above_hull_meV_per_atom": 0, "band_gap_eV": 2.71, "gap_is_direct": false, "least_direct_gap_eV": 2.99, "density_g_per_cm3": 4.12, "volume_Å3_per_atom": 11.47, "magnetic_order": "ferromagnetic", "kind_of_order_is_decided_in_this_method": true, "net_moment_μB_per_formula_unit": 5.0, "dimensions_of_bonding": 3, "is_polar": false, "nearest_neighbours_Å": {"Mn–F": 1.82, "Ni–F": 1.99}, "neighbours": {"Ni": "6 F at 1.99 Å [NiF₆ octahedron]", "Mn": "6 F at 1.82 Å [MnF₆ octahedron]", "F": "1 Mn at 1.82 Å and 1 Ni at 1.99 Å (Mn–F–Ni 141°)"}, "shortest_distances_of_other_pairs_Å": {"Ni–Mn": 3.59}, "lowest_mixture_of_other_formulas": [{"formula": "MnF4", "space_group": "I4_1/a", "share_of_atoms": 0.625, "formation_energy_eV_per_atom": -2.434, "structure_is_from": "the Materials Project"}, {"formula": "NiF2", "space_group": "P4_2/mnm", "share_of_atoms": 0.375, "formation_energy_eV_per_atom": -2.309, "structure_is_from": "the Materials Project"}], "energy_above_that_mixture_meV_per_atom": -75}, "measured": ["Measured: saturation moment per atom 0.569 μB (LiSbF6 type, 4.2 K, magnetization vs 1/H)."], "structure": {"cell": {"a": 4.906, "c": 13.204}, "sites": [["Ni", "3a", 0, 0, 0], ["Mn", "3b", 0, 0, 0.5], ["F", "18f", 0.0184, 0.3796, 0.2461]], "relaxed_in": "r²SCAN+U (U = 2.4 eV on Ni and 1.7 eV on Mn)", "before_relaxation": {"source": "a calculated one from the Materials Cloud three-dimensional crystals database, as copied in the data set Massive Atomic Diversity", "space_group": "R-3", "cell": {"a": 4.942, "c": 13.002}, "sites": [["Ni", "3a", 0, 0, 0], ["Mn", "3b", 0, 0, 0.5], ["F", "18f", 0.0071, 0.3901, 0.2486]]}}, "notes_on_the_results": {"notes": ["Through its 6 F, Ni shares corners with 6 Mn. Through its 6 F, Mn shares corners with 6 Ni.", "The relaxed crystal is itself among the listed phases, one built by analogy with a form of NiCrF₆.", "Occupations of the d shells' natural orbitals, out of 1 for each spin, with U = 1.7 eV on Mn and 2.4 eV on Ni: Ni, majority 1.00 × 3, 0.98 × 2 and minority 1.00 × 3, 0.09 × 2; Mn, majority 0.99 × 3, 0.41 × 2 and minority 0.28 × 2, 0.14, 0.12 × 2.", "The band gap runs from the top of the valence bands at the zone-boundary point k = (0, 0.5, 1) in the minority spin to the bottom of the conduction bands at the zone-boundary point k = (0, 0.5, 1) in the other. The least direct gap within one spin lies at the zone-boundary point k = (0, 0.5, 1). Here k is in the reciprocal axes of the conventional cell."]}, "run_times": {"relaxation_and_ground_state": ["r²SCAN+U single point, 8 runs: from 3 s (8 atoms, 100 k-points, light settings) to 14 s (8 atoms, 8×8×8 k-mesh, spin-polarised) on 4 vCPUs, summing to 54 s.", "r²SCAN+U single point, 9 runs (spin-polarised): from 7 s (16 atoms, 64 k-points, light settings) to 38 s (32 atoms, 128 k-points) on 16 vCPUs (AMD EPYC), summing to 2.6 min.", "r²SCAN+U relaxation (8 atoms, 98 k-points, spin-polarised, 7 steps): 12 s on 4 vCPUs (AMD EPYC).", "r²SCAN+U relaxation, 3 runs (spin-polarised): from 14 s (16 atoms, 60 k-points, 5 steps) to 17 s (16 atoms, 60 k-points, 6 steps) on 16 vCPUs (AMD EPYC), summing to 47 s.", "r²SCAN+U single point with band energies, 2 runs (8 atoms, 8×8×8 k-mesh, spin-polarised): 7 s (bands at 146 k-points) and 8 s (bands at 38 k-points) on 16 vCPUs (AMD EPYC).", "r²SCAN+U single point with band energies (8 atoms, 8×8×8 k-mesh, bands at 15 k-points, spin-polarised): 19 s on 4 vCPUs (AMD EPYC).", "Together these used 64 vCPU-minutes."]}}